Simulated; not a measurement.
{"formula": "C6H15F4NS", "space_group": "P-1", "property": "electric field gradients and quadrupole couplings", "method": {"name": "r²SCAN+rVV10", "program": "dft", "known_error": "In our tests on 74 crystals, 83 quadrupole couplings of various elements lay typically 10% from the measured ones, and within 25% four times in five, though small ones can be far off."}, "notes": ["The gradients are for atoms at rest. Vzz is the tensor's principal value of largest size. A coupling is the size of eQVzz/h, for the isotope's tabulated quadrupole moment Q (Stone, IAEA, INDC(NDS)-0833, 2021). A site's number counts its element's sites in the structure's order.", "Our tests had no ²H, and no ¹⁴N in a molecule. Where water or a CH₃, NH₃ or NH₄ group turns, a measured coupling is an average, and can be far smaller.", "The remaining notes are on the crystal's structure and ground state.", "In a crystal of molecules, the gap in r²SCAN+rVV10 was typically 35 to 45% narrower than by G₀W₀ in our tests."], "values": {"sites": {"C1": {"Vzz_1e21_V_per_m2": 0.62, "asymmetry": 0.39}, "C2": {"Vzz_1e21_V_per_m2": 2.88, "asymmetry": 0.25}, "C3": {"Vzz_1e21_V_per_m2": 3.06, "asymmetry": 0.32}, "C4": {"Vzz_1e21_V_per_m2": 0.78, "asymmetry": 0.35}, "C5": {"Vzz_1e21_V_per_m2": 2.86, "asymmetry": 0.3}, "C6": {"Vzz_1e21_V_per_m2": 0.76, "asymmetry": 0.3}, "H1": {"Vzz_1e21_V_per_m2": 2.68, "asymmetry": 0.05, "isotope": "2H", "quadrupole_coupling_size_MHz": 0.185, "highest_NQR_line_MHz": 0.141}, "H2": {"Vzz_1e21_V_per_m2": 2.83, "asymmetry": 0.03, "isotope": "2H", "quadrupole_coupling_size_MHz": 0.196, "highest_NQR_line_MHz": 0.148}, "H3": {"Vzz_1e21_V_per_m2": 2.78, "asymmetry": 0.02, "isotope": "2H", "quadrupole_coupling_size_MHz": 0.192, "highest_NQR_line_MHz": 0.145}, "H4": {"Vzz_1e21_V_per_m2": 2.82, "asymmetry": 0.03, "isotope": "2H", "quadrupole_coupling_size_MHz": 0.195, "highest_NQR_line_MHz": 0.148}, "H5": {"Vzz_1e21_V_per_m2": 2.68, "asymmetry": 0.06, "isotope": "2H", "quadrupole_coupling_size_MHz": 0.185, "highest_NQR_line_MHz": 0.142}, "H6": {"Vzz_1e21_V_per_m2": 2.64, "asymmetry": 0.06, "isotope": "2H", "quadrupole_coupling_size_MHz": 0.182, "highest_NQR_line_MHz": 0.139}, "H7": {"Vzz_1e21_V_per_m2": 2.82, "asymmetry": 0.03, "isotope": "2H", "quadrupole_coupling_size_MHz": 0.195, "highest_NQR_line_MHz": 0.147}, "H8": {"Vzz_1e21_V_per_m2": 2.72, "asymmetry": 0.07, "isotope": "2H", "quadrupole_coupling_size_MHz": 0.188, "highest_NQR_line_MHz": 0.144}, "H9": {"Vzz_1e21_V_per_m2": 2.81, "asymmetry": 0.03, "isotope": "2H", "quadrupole_coupling_size_MHz": 0.194, "highest_NQR_line_MHz": 0.147}, "H10": {"Vzz_1e21_V_per_m2": 2.7, "asymmetry": 0.06, "isotope": "2H", "quadrupole_coupling_size_MHz": 0.187, "highest_NQR_line_MHz": 0.143}, "H11": {"Vzz_1e21_V_per_m2": 2.81, "asymmetry": 0.03, "isotope": "2H", "quadrupole_coupling_size_MHz": 0.194, "highest_NQR_line_MHz": 0.147}, "H12": {"Vzz_1e21_V_per_m2": 2.8, "asymmetry": 0.04, "isotope": "2H", "quadrupole_coupling_size_MHz": 0.194, "highest_NQR_line_MHz": 0.147}, "H13": {"Vzz_1e21_V_per_m2": 2.76, "asymmetry": 0.06, "isotope": "2H", "quadrupole_coupling_size_MHz": 0.191, "highest_NQR_line_MHz": 0.146}, "H14": {"Vzz_1e21_V_per_m2": 2.82, "asymmetry": 0.02, "isotope": "2H", "quadrupole_coupling_size_MHz": 0.195, "highest_NQR_line_MHz": 0.147}, "H15": {"Vzz_1e21_V_per_m2": 2.84, "asymmetry": 0.02, "isotope": "2H", "quadrupole_coupling_size_MHz": 0.196, "highest_NQR_line_MHz": 0.148}, "N": {"Vzz_1e21_V_per_m2": -5.93, "asymmetry": 0.02, "Vzz_axis": "at 71° to its shortest bond (to C)", "isotope": "14N", "quadrupole_coupling_size_MHz": 2.93, "highest_NQR_line_MHz": 2.22}, "S": {"Vzz_1e21_V_per_m2": -13.4, "asymmetry": 0.2, "isotope": "33S", "quadrupole_coupling_size_MHz": 22.4, "highest_NQR_line_MHz": 11.3}, "F1": {"Vzz_1e21_V_per_m2": 23.2, "asymmetry": 0.08}, "F2": {"Vzz_1e21_V_per_m2": 18.8, "asymmetry": 0.09}, "F3": {"Vzz_1e21_V_per_m2": 27.5, "asymmetry": 0.07}, "F4": {"Vzz_1e21_V_per_m2": 18.9, "asymmetry": 0.1}}}, "structure": {"cell": {"a": 6.714, "b": 7.556, "c": 9.497, "alpha": 72.99, "beta": 80.6, "gamma": 72.95}, "sites": [["C", "2i", 0.0468, 0.4317, 0.2673], ["C", "2i", 0.1108, 0.1475, 0.7323], ["C", "2i", 0.1642, 0.4676, 0.6684], ["C", "2i", 0.1809, 0.935, 0.8077], ["C", "2i", 0.2734, 0.2358, 0.9043], ["C", "2i", 0.3899, 0.3638, 0.9336], ["H", "2i", 0.0485, 0.7949, 0.2235], ["H", "2i", 0.0423, 0.4319, 0.1529], ["H", "2i", 0.0891, 0.2826, 0.3316], ["H", "2i", 0.0758, 0.8659, 0.781], ["H", "2i", 0.1061, 0.1683, 0.614], ["H", "2i", 0.118, 0.2556, 0.9653], ["H", "2i", 0.1723, 0.4939, 0.272], ["H", "2i", 0.1558, 0.4705, 0.554], ["H", "2i", 0.1711, 0.907, 0.9278], ["H", "2i", 0.2807, 0.5426, 0.6669], ["H", "2i", 0.3058, 0.5153, 0.9041], ["H", "2i", 0.3395, 0.8685, 0.769], ["H", "2i", 0.3562, 0.0867, 0.9466], ["H", "2i", 0.4086, 0.3219, 0.0517], ["H", "2i", 0.4551, 0.6524, 0.1253], ["N", "2i", 0.2459, 0.2638, 0.7472], ["S", "2i", 0.4491, 0.8643, 0.3784], ["F", "2i", 0.2206, 0.9278, 0.47], ["F", "2i", 0.3303, 0.9713, 0.2156], ["F", "2i", 0.3931, 0.6758, 0.3747], ["F", "2i", 0.4479, 0.2665, 0.4572]], "relaxed_in": "r²SCAN+rVV10", "starting_structure": "a measured one from the Crystallography Open Database"}, "ground_state": {"method": "r²SCAN+rVV10", "program": "dft", "energy_above_hull_meV_per_atom": 220, "magnetic_order": "none"}, "notes_on_the_results": {"notes": ["By Löwdin's projections, N's p orbital along the axis of Vzz holds 1.48 electrons, and the two across it 1.17 each on average. These counts move charge from anions to cations, so they compare only between sites with like neighbours, and to about 0.03 electron. In our tests such counts followed large changes of a gradient, but not always those of about 10%.", "The remaining notes are on the crystal's structure and ground state.", "Its volume ends 8% smaller than in the measured structure from which it began. The calculation leaves out thermal and zero-point expansion."]}, "run_times": {"this_property": ["r²SCAN+rVV10 single point with electric field gradients (54 atoms, 100 k-points): 20 s on 16 vCPUs (AMD EPYC).", "r²SCAN+rVV10 single point (54 atoms, 100 k-points): 28 s on 16 vCPUs (AMD EPYC).", "Together these used 13 vCPU-minutes."]}}